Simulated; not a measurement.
{"formula": "Y4Al2O9", "space_group": "P2_1/c", "property": "point defect", "of": {"defect": "Si on Al's site", "site": ["Al", "4e", 0.217, 0.1798, 0.6277]}, "method": {"name": "r²SCAN supercell at one k-point, searched from several starting structures in PBEsol, relaxed in VASP, given its energies by single points in our DFT code, corrected for its size, and set against HSE06's band edges", "program": "VASP 6.6.1 for the supercells' structures, with our DFT code for their energies, our DFT code for the band edges and the permittivity, and pydefect 0.10.1 for the correction", "known_error": "Twenty donors' levels were 0.15 eV from measured ones on average, but the seven deeper than 0.1 eV were 0.4 off and the worst 1.4; formation energies were 0.5 eV off for Schottky and Frenkel pairs, nearly all in halides, and a like calculation of neutral oxygen vacancies was 0.8 eV off. All those tests but the oxygen vacancies' had VASP's energies for the supercells, and not our DFT code's. The cells weren't relaxed again in our DFT code, which would usually change the energies only slightly."}, "notes": ["The remaining notes are on the crystal's structure and ground state.", "The gap in r²SCAN is typically 20 to 30% too narrow, by our tests."], "caution": "Some of these results are doubtful; see the notes after them.", "structure": {"cell": {"a": 7.373, "b": 10.47, "c": 11.136, "beta": 108.53}, "sites": [["Y", "4e", 0.0232, 0.0956, 0.3064], ["Y", "4e", 0.1624, 0.621, 0.5845], ["Y", "4e", 0.3394, 0.1272, 0.9382], ["Y", "4e", 0.476, 0.6098, 0.2146], ["Al", "4e", 0.217, 0.1798, 0.6277], ["Al", "4e", 0.3459, 0.6777, 0.886], ["O", "4e", 0.0738, 0.2349, 0.4807], ["O", "4e", 0.0777, 0.506, 0.3932], ["O", "4e", 0.2115, 0.0171, 0.653], ["O", "4e", 0.2107, 0.7366, 0.2526], ["O", "4e", 0.2309, 0.2387, 0.2687], ["O", "4e", 0.304, 0.5185, 0.8389], ["O", "4e", 0.3628, 0.731, 0.0378], ["O", "4e", 0.4334, 0.2391, 0.6163], ["O", "4e", 0.436, 0.5074, 0.608]], "relaxed_in": "r²SCAN", "starting_structure": "a measured one from the Crystallography Open Database"}, "values": {"host_band_gap_eV": 6.04, "stable_charges": [1], "further_charges_may_be_stable": true, "transition_levels": [], "formation_energy_with_fermi_level_at_valence_band_top_eV": {"+1": -4.57}, "formation_energy_with_fermi_level_in_mid_gap_eV": -1.55, "growth_for_these_energies": {"favours_the_defect": "most", "chemical_potentials_from_elements_at_0_K_eV": {"Si": 0.0, "Al": -1.1}, "in_equilibrium_with": ["the phases into which the crystal would decompose, in its place", "elemental Si", "solid Y₂O₃ from the Materials Project", "solid YAlO₃ from the Materials Project", "solid Y₂SiO₅ from the Materials Project"]}}, "ground_state": {"method": "r²SCAN", "program": "our DFT code", "energy_above_hull_meV_per_atom": 20, "magnetic_order": "none"}, "notes_on_the_results": {"notes": ["Charges from +1 to −1 were calculated, in a supercell of 120 atoms whose images lie 11.2 Å apart. There, at one mean-value k-point, away from Γ, VASP relaxed 13 defect structures with PBEsol, and then, with r²SCAN, the best at each charge that the defect held. A relaxation stops, often at its first step in the second functional, once it is predicted to gain under 4 meV more in the first or 8 meV in the second, and that gain is counted. One that runs out of steps may have up to 50 meV left. The size correction (after Kumagai and Oba) uses a static permittivity of 11.9 to 15.7 by axis. Of two sites it is on the one that is lowest at a charge of +1, by 0.05 eV in PBEsol. Its other charges were started only there, and on another site its levels may differ.", "Aligned by the mean electrostatic potential, HSE06's valence-band top lies 0.78 eV below r²SCAN's, and its conduction-band bottom 0.23 eV above r²SCAN's, whose gap is 5.03 eV with the supercell's settings. Unless it is said below, a deep level stays put while those edges move, so its depth changes by that edge's shift.", "The formation energies and levels are from single points in our DFT code with r²SCAN, at the same k-point, on the structures that VASP relaxed: the perfect cell's and the defect's at charges of +1, 0 and −1. The elements' energies are our DFT code's too, as the chemical potentials are. The structures, the spins, the orbitals that decide which states count and the trapped electron's binding are VASP's. So are r²SCAN's own gap and band edges above.", "At a charge of +1, it has 4 O at 1.63 Å, where Al had 4 O at 1.73 to 1.76 Å. At a charge of −1, it has 3 O at 1.68 to 1.71 Å, where Al had 4 O at 1.73 to 1.76 Å (of which 1 O is now 2.80 Å away), and lies 0.9 Å off the site.", "These energies put the crystal 20 meV per atom above its competing phases of other formulas, which is within the functional's error, so it is taken as level with them, which narrows the chemical potentials' range or fixes them.", "These further numbers aren't settled. A state at a charge of 0 isn't counted, since a carrier might trap itself more deeply. If it is counted, then by r²SCAN's own states, at +1, 0 and −1, the metastable (+1/0) lies 0.21 eV below the conduction-band bottom. At a charge of 0 the search for a trapped electron found one that is bound by 0.64 eV, but only 18% of it lies on its leading atom. The distortion that traps the electron costs 2.09 eV, so that its light would peak at 3.31 eV.", "At a charge of −1, but for the move of the conduction-band bottom to HSE06's, electrons are bound hardly more deeply than in the perfect crystal, if at all, and may lie on the host. So that charge isn't counted. Whether a charge more negative than +1 is stable isn't known, since that turns on an energy that this method can't give.", "These numbers aren't settled, and are only for information. With the Fermi level at the valence-band top, the formation energy came out at 6.33 eV at a charge of −1. Counted from the valence-band top, the runs put the level (+1/−1) at 5.45 eV.", "O₂ is taken as no richer than at 1000 K and 1 bar, and all else is at 0 K. With the Fermi level less than 4.57 eV above the valence-band top its energy is below zero, so it would form until it had pushed the Fermi level back.", "Only the nearest neighbours are listed, so longer bonds may be left out. HSE06 often makes so wide a gap too narrow, by a few tenths of an eV or, in the widest, by over 2 eV, so levels may lie further from one edge or both than is given, and one just inside the true gap may be missed. The edges' error also passes into the formation energies of charged states, and of those with a shallow or localised carrier."]}, "run_times": {"this_property": ["Our DFT code, r²SCAN single point, 5 runs: from 19 s (60 atoms, 12 k-points) to 2.9 min (120 atoms, 1 k-point, spin-polarised) on 4 vCPUs, summing to 6.1 min.", "Our DFT code, HSE06 single point with band energies (60 atoms, 6 k-points, bands at 1 k-point): 3.1 min on 32 vCPUs (AMD EPYC).", "Our DFT code, r²SCAN single point with band energies (60 atoms, 24 k-points, bands at 4 k-points): 19 s on 16 vCPUs (AMD EPYC).", "Our DFT code, r²SCAN DFPT Γ-point phonons, permittivity and Born charges with their ground state (60 atoms, 12 k-points, further k-points of its own for the field's response): 4.7 min on 16 vCPUs (AMD EPYC).", "pydefect, finite-size charge corrections, 20 runs: 2 to 7 s each on 4 vCPUs, summing to 62 s.", "Its runs, timed or not, include those on the perfect crystal, and any on an element, but not those behind its hull of competing phases."]}}